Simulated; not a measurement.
{"material": "amorphous SiO₂/largely crystalline HfO₂ with an oxide layer of 50% Gd and 50% La", "family": "dipole layers between amorphous silica and largely crystalline hafnia", "design": {"dopant": "La", "codopant": "Gd", "share": 50}, "added_cations_1e14_per_cm2": {"Gd": 3.63, "La": 3.63}, "method": "Learned potentials made this structure. NEP89 quenched the two films, and PET-MAD relaxed them, and then, with every mass set to 25 u, melted the middle of the stack at 5000 K, held it at 3200 K for 4.5 ps, cooled it to 1400 K in 9 ps and then to 100 K, and relaxed it. r²SCAN in VASP at 420 eV (PAW, Γ point, dipole correction) then relaxed it for up to 12 steps, towards 0.12 eV/Å. Atoms tagged 0 stayed where the potentials put them, and those tagged 2 moved as one body. A threshold shift is the vacuum step of a blank, which is the same stack with a layer of HfO₂, less this stack's. The learned potential is poor for open 4f shells, so it melted Y in place of Gd, and only the DFT relaxation tells the two apart. There Gd is trivalent, with its 4f electrons held in the core, so their levels are left out of the gap. Our DFT code has no PAW file of Eu, Gd or Yb with 4f in the core, so VASP calculated these cells. The undoped ones are our DFT code's.", "check_against_measurements": "This method missed its check: for six elements, differences between mean shifts were 0.32 V off, where 0.25 was allowed and predicting no change gives 0.44. That supports a large change's direction, and not its size. The other quantities are unchecked. Measured with Gd alone, in other stacks: about −0.35 V from a cap of unknown dose, though +0.11 V without the gate's silicon overlayer (Caraveo-Frescas et al., Applied Physics Letters, 2012).", "limits": "There is no silicon channel, gate metal or fixed charge, and the layer was put at the interface by hand. The potentials have no explicit long-range electrostatics. PET-MAD's energies favour large dipoles more than r²SCAN's do, so it probably exaggerates differences between layers. The slab's free faces can set its gap. The melt's height is fixed by an assumed volume for each oxide, which the added thickness mostly repeats.", "note": "This is one small glass. Its step scatters from glass to glass by 0.6 to 1.2 V, depending on the layer, so only the mean of many is a prediction. A state's shares are of its weight inside VASP's PAW spheres, and another division would give other shares.", "zero_of_the_shifts": "The blank only adds HfO₂ to HfO₂, which should shift nothing, yet its vacuum step lies 0.26 ± 0.05 V from that of the stack with no layer, for an unknown cause. So the zero of these shifts is unsure by about that much, and those from the blank were mostly more negative than the measured ones.", "threshold_shift_of_all_cells_V": {"mean": -0.617, "standard_error": 0.077, "cells": 128, "mean_from_the_stack_with_no_layer": -0.352}, "r2SCAN": {"vacuum_step_hafnia_less_silica_eV": -1.721, "slab_gap_eV": 4.204, "highest_filled_state_shares": {"O": 0.98, "Si": 0.01, "Hf": 0.0, "Gd": 0.01, "La": 0.0}, "lowest_empty_state_shares": {"O": 0.15, "Si": 0.0, "Hf": 0.85, "Gd": 0.0, "La": 0.0}, "threshold_shift_V": 0.666, "largest_force_left_eV_per_angstrom": 0.437, "dopants": {"Gd": {"effective_coordination_number": 6.05, "oxygen_bond_angstrom": 2.324, "share_of_its_oxygens_on_Si": 0.29, "share_of_its_oxygens_on_Hf": 0.71}, "La": {"effective_coordination_number": 5.8, "oxygen_bond_angstrom": 2.468, "share_of_its_oxygens_on_Si": 0.5, "share_of_its_oxygens_on_Hf": 0.5}}, "Si_O_Si_bridges": 43, "oxygens_on_one_Si": 10, "O_O_bonds": 0}, "structure_from_the_learned_potentials": {"cell_angstrom": [10.5, 10.5, 30.0], "elements": "O Si O O O Si Si Si Si O O Si O O Si O O Si O O O Si O O O O O Si Si Si O O O O O Si O Si O Si O O O Si Si O O O Si Si O O Si O Si O O O O O O Si O O Si O O O O O O Si Hf O O Hf O Hf O Hf O O Hf O Hf O O O O O Hf Hf Hf O O Hf O O O Hf O Hf O Hf O O O O Hf Hf Hf Hf O Hf O O O Hf O O O O O Hf O Hf O O O O Hf O O O O Hf O O O O O Hf O O Gd O O Gd O O O O O O La O Gd La Gd La O O O La", "tags": "00010110100001111010110111100011010001011100000110011110100001100101011122221121112222111111222122112222111122111222211221212211111221112122221111111111111111111111", "positions_angstrom": [[9.705, 2.914, 5.576], [5.353, 4.503, 6.987], [2.316, 9.972, 6.101], [6.462, 3.952, 11.106], [0.91, 6.389, 7.916], [9.261, 6.185, 12.258], [5.511, 9.716, 11.637], [0.956, 6.766, 6.317], [1.566, 7.262, 11.927], [6.154, 0.969, 8.182], [7.594, 1.298, 6.014], [10.492, 2.656, 8.726], [0.578, 3.699, 7.631], [8.999, 6.376, 10.646], [2.448, 10.121, 12.092], [1.541, 7.323, 10.302], [1.848, 10.171, 10.603], [9.18, 1.547, 6.353], [7.959, 8.683, 10.581], [6.654, 5.392, 6.607], [1.437, 3.485, 11.9], [10.335, 0.77, 13.384], [1.204, 1.643, 9.104], [1.453, 0.427, 13.094], [7.99, 6.519, 13.165], [4.064, 0.044, 12.257], [9.647, 4.615, 12.416], [7.882, 5.614, 7.613], [3.874, 9.891, 6.637], [2.011, 6.292, 9.102], [2.363, 8.544, 12.581], [6.408, 6.374, 10.218], [5.508, 2.968, 6.47], [2.465, 5.965, 12.301], [10.183, 0.298, 6.003], [0.75, 9.684, 6.566], [4.953, 0.424, 5.935], [7.831, 7.213, 9.906], [9.308, 1.839, 7.951], [2.54, 4.56, 11.432], [9.684, 0.072, 10.233], [3.992, 4.08, 11.776], [0.666, 5.363, 5.494], [6.073, 1.426, 6.617], [3.725, 6.947, 6.8], [9.153, 5.271, 6.768], [5.13, 4.514, 8.608], [2.235, 4.884, 9.856], [10.333, 3.361, 11.686], [10.303, 4.247, 6.31], [4.221, 5.457, 6.342], [9.971, 3.321, 10.104], [0.708, 0.118, 9.536], [6.116, 9.376, 16.318], [6.339, 4.73, 9.721], [3.804, 10.355, 8.201], [6.957, 0.166, 11.765], [2.442, 7.147, 5.864], [4.506, 8.368, 6.562], [0.769, 9.697, 8.199], [0.193, 8.203, 6.1], [6.091, 0.448, 15.816], [5.508, 8.4, 12.512], [7.91, 7.113, 8.263], [4.909, 0.551, 9.151], [4.669, 0.766, 15.089], [7.689, 4.542, 8.834], [5.295, 9.69, 10.049], [3.37, 6.848, 8.396], [4.623, 1.72, 10.189], [0.093, 7.104, 12.573], [8.521, 10.041, 11.326], [0.946, 6.51, 24.067], [0.938, 2.508, 22.499], [0.946, 5.033, 22.683], [4.444, 1.256, 24.08], [9.725, 8.896, 20.856], [4.857, 4.918, 15.727], [2.695, 5.359, 24.5], [0.776, 2.402, 20.361], [6.209, 6.325, 20.588], [9.547, 8.464, 16.441], [6.193, 3.919, 22.973], [6.196, 0.108, 24.506], [0.942, 1.253, 24.079], [7.942, 10.286, 22.685], [6.344, 1.164, 20.317], [2.682, 3.277, 20.696], [2.587, 8.925, 20.773], [8.053, 8.882, 18.835], [6.236, 4.938, 19.0], [4.659, 2.33, 20.411], [7.944, 6.509, 24.07], [4.44, 7.757, 22.492], [0.944, 10.288, 22.678], [9.677, 5.038, 18.888], [2.692, 2.55, 24.454], [7.939, 2.509, 22.494], [1.035, 6.183, 18.667], [9.76, 10.145, 19.263], [6.196, 7.799, 24.447], [7.943, 1.258, 24.078], [4.445, 10.284, 22.691], [2.694, 3.918, 22.978], [9.675, 3.683, 20.819], [7.384, 1.016, 15.076], [1.082, 0.744, 19.198], [8.513, 0.995, 18.41], [6.194, 9.171, 22.975], [9.693, 9.174, 22.964], [2.641, 9.878, 18.832], [0.534, 7.343, 16.987], [9.609, 1.106, 20.701], [4.444, 6.504, 24.075], [2.688, 7.802, 24.445], [9.686, 2.554, 24.456], [7.94, 7.759, 22.485], [1.031, 7.412, 20.409], [2.128, 7.506, 15.927], [9.695, 5.364, 24.497], [4.443, 5.033, 22.684], [9.374, 10.061, 12.728], [9.694, 7.804, 24.435], [4.478, 7.423, 20.331], [4.44, 2.505, 22.494], [2.692, 9.17, 22.97], [8.065, 3.646, 18.726], [4.558, 6.07, 18.689], [2.825, 10.325, 16.914], [2.731, 6.316, 20.589], [7.897, 7.543, 20.379], [9.695, 0.11, 24.495], [6.194, 5.358, 24.498], [9.714, 6.385, 20.45], [6.185, 8.851, 20.803], [8.012, 2.319, 20.289], [2.689, 0.107, 24.498], [4.695, 3.44, 18.781], [7.943, 5.036, 22.682], [0.946, 7.758, 22.481], [6.191, 2.55, 24.449], [9.692, 3.921, 22.979], [6.284, 3.671, 20.802], [0.82, 8.695, 18.674], [5.261, 2.454, 12.115], [5.446, 4.029, 14.101], [9.722, 5.739, 16.926], [3.822, 1.823, 16.988], [3.309, 3.976, 16.605], [6.421, 4.974, 16.885], [3.856, 0.944, 19.194], [0.68, 3.559, 18.716], [7.854, 6.263, 18.719], [4.972, 6.739, 14.968], [3.773, 8.816, 15.194], [10.167, 1.179, 14.919], [2.77, 4.769, 18.824], [8.72, 2.122, 16.408], [6.175, 10.089, 18.804], [7.708, 7.3, 16.515], [5.949, 1.3, 17.241], [9.871, 2.017, 12.425], [4.359, 8.748, 18.787], [5.734, 6.057, 12.708]]}, "structure_after_r2SCAN": {"cell_angstrom": [10.5, 10.5, 30.0], "elements": "O Si O O O Si Si Si Si O O Si O O Si O O Si O O O Si O O O O O Si Si Si O O O O O Si O Si O Si O O O Si Si O O O Si Si O O Si O Si O O O O O O Si O O Si O O O O O O Si Hf O O Hf O Hf O Hf O O Hf O Hf O O O O O Hf Hf Hf O O Hf O O O Hf O Hf O Hf O O O O Hf Hf Hf Hf O Hf O O O Hf O O O O O Hf O Hf O O O O Hf O O O O Hf O O O O O Hf O O Gd O O Gd O O O O O O La O Gd La Gd La O O O La", "tags": "00010110100001111010110111100011010001011100000110011110100001100101011122221121112222111111222122112222111122111222211221212211111221112122221111111111111111111111", "positions_angstrom": [[9.705, 2.914, 5.576], [5.353, 4.503, 6.987], [2.316, 9.972, 6.101], [6.555, 3.871, 11.082], [0.91, 6.389, 7.916], [9.359, 6.057, 12.256], [5.532, 9.62, 11.52], [0.956, 6.766, 6.317], [1.607, 7.168, 11.919], [6.154, 0.969, 8.182], [7.594, 1.298, 6.014], [10.492, 2.656, 8.726], [0.578, 3.699, 7.631], [8.968, 6.264, 10.68], [2.475, 10.018, 12.0], [1.526, 7.288, 10.304], [1.823, 10.086, 10.546], [9.18, 1.547, 6.353], [8.014, 8.599, 10.567], [6.654, 5.392, 6.607], [1.574, 3.354, 11.813], [10.412, 0.621, 13.313], [1.204, 1.643, 9.104], [1.53, 0.335, 13.015], [8.122, 6.336, 13.247], [4.081, -0.123, 12.098], [9.812, 4.519, 12.429], [7.882, 5.614, 7.613], [3.874, 9.891, 6.637], [2.011, 6.292, 9.102], [2.42, 8.446, 12.527], [6.412, 6.316, 10.198], [5.508, 2.968, 6.47], [2.5, 5.856, 12.252], [10.183, 0.298, 6.003], [0.75, 9.684, 6.566], [4.953, 0.424, 5.935], [7.847, 7.145, 9.905], [9.308, 1.839, 7.951], [2.642, 4.471, 11.351], [9.662, 0.075, 10.176], [4.124, 4.048, 11.642], [0.666, 5.363, 5.494], [6.073, 1.426, 6.617], [3.725, 6.947, 6.8], [9.153, 5.271, 6.768], [5.13, 4.514, 8.608], [2.249, 4.864, 9.811], [10.461, 3.256, 11.669], [10.303, 4.247, 6.31], [4.221, 5.457, 6.342], [9.993, 3.311, 10.113], [0.698, 0.116, 9.519], [6.654, 9.262, 15.475], [6.344, 4.661, 9.711], [3.804, 10.355, 8.201], [6.969, 0.064, 11.671], [2.442, 7.147, 5.864], [4.506, 8.368, 6.562], [0.769, 9.697, 8.199], [0.193, 8.203, 6.1], [6.53, 0.338, 15.018], [5.532, 8.283, 12.391], [7.91, 7.113, 8.263], [4.909, 0.551, 9.151], [5.045, 0.646, 14.4], [7.689, 4.542, 8.834], [5.35, 9.623, 9.934], [3.37, 6.848, 8.396], [4.626, 1.676, 10.219], [0.135, 7.03, 12.564], [8.538, 9.99, 11.266], [1.478, 5.994, 23.311], [1.469, 1.992, 21.743], [1.477, 4.517, 21.927], [4.976, 0.74, 23.323], [10.281, 8.456, 20.083], [5.177, 4.81, 15.622], [3.227, 4.843, 23.743], [1.272, 1.916, 19.646], [6.668, 5.887, 19.856], [10.099, 7.932, 15.608], [6.725, 3.403, 22.217], [6.728, -0.408, 23.749], [1.474, 0.737, 23.323], [8.474, 9.77, 21.929], [6.833, 0.709, 19.626], [3.191, 2.778, 20.002], [3.124, 8.489, 20.02], [8.605, 8.454, 18.092], [6.777, 4.47, 18.371], [5.175, 1.856, 19.686], [8.476, 5.993, 23.314], [4.972, 7.241, 21.735], [1.476, 9.772, 21.921], [10.178, 4.621, 18.242], [3.224, 2.034, 23.697], [8.471, 1.993, 21.737], [1.466, 5.752, 18.013], [10.254, 9.743, 18.495], [6.728, 7.283, 23.691], [8.475, 0.742, 23.321], [4.977, 9.768, 21.934], [3.226, 3.402, 22.221], [10.182, 3.195, 20.117], [7.608, 1.18, 14.207], [1.603, 0.283, 18.494], [8.894, 0.611, 17.812], [6.725, 8.655, 22.219], [10.225, 8.658, 22.207], [3.142, 9.441, 18.105], [1.019, 6.813, 16.261], [10.14, 0.621, 19.988], [4.976, 5.988, 23.318], [3.219, 7.286, 23.688], [10.218, 2.038, 23.699], [8.471, 7.243, 21.728], [1.513, 7.022, 19.657], [2.713, 6.926, 15.36], [10.227, 4.848, 23.741], [4.975, 4.517, 21.928], [9.431, 9.945, 12.636], [10.226, 7.288, 23.678], [5.006, 7.035, 19.552], [4.972, 1.989, 21.738], [3.224, 8.654, 22.213], [8.548, 3.243, 18.131], [5.116, 5.602, 17.78], [3.26, 9.993, 16.219], [3.282, 5.954, 19.813], [8.407, 7.114, 19.623], [10.227, -0.406, 23.739], [6.726, 4.842, 23.742], [10.215, 5.958, 19.781], [6.701, 8.387, 20.032], [8.526, 1.809, 19.596], [3.221, -0.409, 23.742], [5.212, 3.01, 18.098], [8.475, 4.52, 21.926], [1.478, 7.242, 21.724], [6.723, 2.034, 23.692], [10.224, 3.405, 22.222], [6.794, 3.198, 20.1], [1.33, 8.254, 17.901], [5.403, 2.3, 12.205], [5.522, 3.906, 13.911], [10.182, 5.221, 16.264], [4.209, 1.553, 16.323], [3.583, 3.686, 16.102], [6.975, 4.37, 16.283], [4.372, 0.486, 18.476], [1.156, 3.121, 18.069], [8.362, 5.805, 18.054], [5.585, 6.568, 14.798], [4.222, 8.54, 14.683], [10.288, 0.951, 14.852], [3.191, 4.312, 18.228], [8.738, 2.276, 15.879], [6.736, 9.732, 17.992], [8.153, 6.944, 15.683], [6.446, 1.086, 16.517], [9.986, 1.916, 12.392], [4.868, 8.312, 17.968], [5.758, 5.832, 12.555]]}, "run_times": ["melt and quench of 2 cells with the learned potential PET-MAD, 64 runs (164 atoms): 2,233 to 5,214 s each on 4 vCPUs (AMD EPYC, Intel Xeon).", "r²SCAN relaxation in VASP, 128 runs (164 atoms): 1,324 to 6,794 s each on 16 vCPUs (AMD EPYC, Intel Xeon).", "HSE06 single point in VASP, 4 runs (164 atoms): 1,535 to 2,508 s each on 16 vCPUs (AMD EPYC)."]}